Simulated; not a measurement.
{"formula": "LaScB12", "space_group": "P4/mmm", "property": "electric field gradients and quadrupole couplings", "method": {"name": "r²SCAN", "program": "dft", "known_error": "In our tests on 74 crystals, 83 quadrupole couplings of various elements lay typically 10% from the measured ones, and within 25% four times in five, though small ones can be far off."}, "notes": ["The gradients are for atoms at rest. Vzz is the tensor's principal value of largest size. A coupling is the size of eQVzz/h, for the isotope's tabulated quadrupole moment Q (Stone, IAEA, INDC(NDS)-0833, 2021). A site's number counts its element's sites in the structure's order."], "caution": "Some of these results are doubtful; see the notes after them.", "structure": {"cell": {"a": 4.111, "c": 8.204}, "sites": [["La", "1a", 0, 0, 0], ["Sc", "1b", 0, 0, 0.5], ["B", "2h", 0.5, 0.5, 0.1016], ["B", "2h", 0.5, 0.5, 0.402], ["B", "8t", 0.1994, 0.5, 0.2539]], "relaxed_in": "r²SCAN", "starting_structure": "a calculated one from the Alexandria database"}, "values": {"sites": {"La": {"Vzz_1e21_V_per_m2": 0.33, "asymmetry": 0.0, "isotope": "139La", "quadrupole_coupling_size_MHz": 1.63, "highest_NQR_line_MHz": 0.349}, "Sc": {"Vzz_1e21_V_per_m2": -0.31, "asymmetry": 0.0, "isotope": "45Sc", "quadrupole_coupling_size_MHz": 1.65, "highest_NQR_line_MHz": 0.353}, "B1": {"Vzz_1e21_V_per_m2": -0.95, "asymmetry": 0.0, "Vzz_axis": "along c (towards a neighbouring B)", "isotope": "11B", "quadrupole_coupling_size_MHz": 0.929, "highest_NQR_line_MHz": 0.465}, "B2": {"Vzz_1e21_V_per_m2": -1.45, "asymmetry": 0.0, "Vzz_axis": "along c (towards a neighbouring B)", "isotope": "11B", "quadrupole_coupling_size_MHz": 1.43, "highest_NQR_line_MHz": 0.713}, "B3": {"Vzz_1e21_V_per_m2": -1.19, "asymmetry": 0.02, "Vzz_axis": "at right angles to c (towards a neighbouring B)", "isotope": "11B", "quadrupole_coupling_size_MHz": 1.16, "highest_NQR_line_MHz": 0.582}}}, "ground_state": {"method": "r²SCAN", "program": "dft", "energy_above_hull_meV_per_atom": 79, "magnetic_order": "none"}, "notes_on_the_results": {"notes": ["By Löwdin's projections, B1's p orbital along the axis of Vzz holds 0.91 electrons, and the two across it 0.79 each on average; B2's p orbital along the axis of Vzz holds 0.96 electrons, and the two across it 0.79 each on average; B3's p orbital along the axis of Vzz holds 0.93 electrons, and the two across it 0.79 each on average. These counts move charge from anions to cations, so they compare only between sites with like neighbours, and to about 0.03 electron. In our tests an imbalance of under 0.2 electron followed the gradient poorly.", "At La and Sc, a coarser mesh of k-points may change the gradient by up to a quarter, or by 0.04 × 10²¹ V/m² where it is small."]}, "run_times": {"this_property": ["r²SCAN single point with electric field gradients (14 atoms, 1,280 k-points): 9 s on 16 vCPUs (Intel Xeon).", "r²SCAN single point with electric field gradients (14 atoms, 648 k-points): 18 s on 4 vCPUs (Intel Xeon).", "r²SCAN single point (14 atoms, 720 k-points): 10 s on 4 vCPUs (AMD EPYC).", "Together these used 4.3 vCPU-minutes."]}}